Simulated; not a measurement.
{"material": "amorphous Ta₂O₅", "defect": "interstitial Ni", "method": "These results are calculated by density functional theory, in the hybrid HSE06 unless a key names another functional. The film is modelled by 6 periodic cells, with no surface, which were chosen from 8 for a low energy and a wide gap. First the learned potential PET-MAD-S 1.6 quenched them from the melt at about 70 K/ps, with springs to keep hot anions from pairing. r²SCAN then aged each by keeping whichever of over 100 local disturbances lowered it, and r²SCAN+rVV10 relaxed it to zero stress. Plain r²SCAN then relaxed its atoms once more. Each site is a random hollow of a cell. The film only relaxes about the defect, and isn't melted or annealed with it, so an impurity that was there during growth may be bonded otherwise. The search can move the defect by a bond or more, and to another place at each charge. Our plane-wave PAW DFT code relaxed each charge at fixed volume and spin, first in r²SCAN (500 eV) from distorted starts and from the neighbouring charges' structures, and then in HSE06 (450 eV) from the best of those, and at some sites also from the bond that two holes make in the cell with nothing added, at Γ. Spin–orbit coupling and zero-point motion are left out. Charged cells have Kumagai and Oba's correction, and vertical levels that of Gake et al., both in our own code, with the film's dielectric constants from perturbation theory in r²SCAN, at Γ in one to three of its cells. A carrier that is trapped away from the defect gets a point charge of its own, even in a neutral cell. Where such a neutral has one pair and no spin, the defect's point charge is shifted by the dipole of the ions' moves. With a distant carrier the correction is rough, and can be off by more than the error stated below.", "known_error": "In our tests, mostly on vacancies, H and main-group guests in oxides and nitrides, a site's thermodynamic level in HSE06 moved by 0.05 eV in VASP at the same structures (root mean square), by 0.2 in a cell four times as large, and by 0.2 with 60% more starts, which moved a mean of six sites by 0.1. Most hardly moved, and a few by 1 eV or more. Those starts moved HSE06's vertical levels by 0.4 eV, and formation energies in both HSE06 and r²SCAN by 0.2, apart from two sites in Si₃N₄. Where we compared them, HSE06's gaps of such cells lay from about 1.5 eV under measured ones (SiO₂ and AlN) to about 1 over (Nb₂O₅), so whether a level near an edge is in a real film's gap isn't settled.", "check_against_measurements": "In HSE06, eleven vertical levels in amorphous oxides were 0.9 eV from measured absorption, photoemission and detrapping energies (root mean square), which misses our bar of 0.6, though an absorption also has the attraction that these leave out. The error in a change was 1.2 eV, against 2.1 for predicting none. HSE06's thermodynamic levels in two silicate glasses failed against redox potentials in melts: under 80% of pairs were in order, and changes were worse than predicting none. A melt compensates each charge and these cells don't, and the errors follow the defect's charge, by about 1 eV for each unit.", "definitions": "A level is the Fermi level at which two relaxed charges are equal in energy, whatever barrier lies between them. A vertical level keeps the atoms of its first charge, and has no attraction between electron and hole. Each method's edges are its own highest filled and lowest empty levels of the same cell with nothing added. They can be tail states, and they and the film's own traps can lie on the miscoordinated atoms that a fast quench leaves. U is the level at which a charge gains an electron less that at which it loses one. It is given only at sites where every carrier is on or beside the defect, and the spin on the Ni changes in both steps with no bond between anions made or broken, so its mean needn't be the difference of the mean levels. A carrier counts as spread if under about half of it lies in a sphere of 15 atoms' volume. So small a cell can't hold a shallow, hydrogen-like state. A state with no unpaired electron is spin-restricted. Each method has its own state of each charge, which is the lowest that it found before any correction, except that one with a spread carrier has to be 0.7 eV lower to count, and one with a carrier trapped elsewhere 0.5 eV. Charges that weren't tried can be lower, as the film itself can trap further carriers. A bond is any contact within 0.45 Å of the covalent radii's sum that no third atom bridges at over 80°. But two cations, or two anions, that have two N or O neighbours in common count as bonded only if they share a filled orbital near the gap. Formation energies have the Fermi level at the method's own valence edge, and exchange atoms with fcc Ni. They leave out what the glass itself gained, where undoing the defect shows a gain. If the Ni held all the change, its formal valence would be the charge. An atom's spin or share is that in its Voronoi cell. Where a state lists contacts between the film's cations, two that have an N or O neighbour in common appear only if they share a filled orbital near the gap. A real bond can be missing from that list.", "charges_tried": ["+4", "+3", "+2", "+1", "0"], "site": "1 of 6", "place_angstrom": [0.87, 1.8, 6.35], "the_host_cells_atoms_by_number_of_bonds_in_r2scan": {"O": {"2": 53, "3": 22}, "Ta": {"5": 9, "6": 20, "7": 1}}, "structure_before_relaxing_made_from_the_r2scan_host": {"lattice_angstrom": [[11.413, -0.349, -0.217], [-0.349, 11.32, 0.13], [-0.217, 0.13, 11.125]], "positions_angstrom": {"O1": [8.39, 8.03, 9.64], "O2": [5.21, 3.06, 1.51], "O3": [7.69, 10.3, 8.72], "O4": [4.25, 1.83, 8.13], "O5": [6.27, 1.08, 4.28], "O6": [5.85, 6.81, 9.1], "O7": [4.13, 5.44, 6.31], "O8": [10.69, 1.02, 4.06], "O9": [8.63, 0.53, 6.04], "O10": [5.92, 9.08, 10.5], "O11": [3.2, 9.25, 10.87], "O12": [-0.06, 3.34, 7.17], "O13": [9.57, 10.36, 0.02], "O14": [6.86, 10.73, 1.04], "O15": [0.57, 10.47, 2.25], "O16": [1.5, 1.7, 1.94], "O17": [8.65, 8.27, 1.44], "O18": [6.28, 3.87, 9.94], "O19": [6.14, 5.51, 0.68], "O20": [3.11, 7.39, 8.04], "O21": [9.28, 5.94, 2.8], "O22": [1.87, -0.03, 10.65], "O23": [9.98, 3.54, 9.46], "O24": [7.25, 4.32, 3.04], "O25": [9.88, 3.52, 2.8], "O26": [8.43, 2.85, 4.96], "O27": [3.79, 1.83, 3.54], "O28": [4.26, 0.06, 5.82], "O29": [0.79, 9.4, 8.11], "O30": [2.76, 4.32, 2.14], "O31": [4.85, 0.27, 10.2], "O32": [7.99, 2.65, 7.74], "O33": [5.07, 8.6, 1.82], "O34": [8.62, 4.3, 0.26], "O35": [10.56, 4.83, 5.13], "O36": [10.38, 7.06, 7.51], "O37": [-0.1, 9.56, 10.89], "O38": [4.64, -0.11, 1.82], "O39": [7.36, 7.9, 7.12], "O40": [9.51, 7.58, 5.26], "O41": [2.03, 5.76, 4.74], "O42": [10.84, 8.05, 3.03], "O43": [1.51, 5.67, 7.2], "O44": [3.31, 2.27, -0.01], "O45": [3.38, 6.04, 10.67], "O46": [-0.06, 10.22, 5.11], "O47": [5.37, 9.81, 4.08], "O48": [7.79, 2.05, 1.37], "O49": [1.08, 4.5, 9.56], "O50": [0.58, 5.94, 2.25], "O51": [5.66, 3.14, 6.14], "O52": [4.26, 6.37, 3.05], "O53": [8.23, 5.36, 8.29], "O54": [10.3, 0.76, 1.53], "O55": [6.51, 0.71, 7.27], "O56": [1.75, 1.97, 8.68], "O57": [1.31, 8.18, 5.63], "O58": [0.87, 3.44, 4.14], "O59": [4.16, 7.89, 5.22], "O60": [0.0, 1.75, 10.65], "O61": [-0.08, 3.71, 1.16], "O62": [7.08, 7.5, 3.71], "O63": [2.76, 10.75, 8.67], "O64": [1.24, 7.51, 9.92], "O65": [10.34, 6.47, 0.13], "O66": [8.16, 1.45, 9.95], "O67": [2.15, 7.98, 2.87], "O68": [8.76, 9.84, 3.85], "O69": [7.89, 5.47, 5.55], "O70": [9.85, 9.88, 6.76], "O71": [5.2, 9.53, 7.87], "O72": [10.32, 0.97, 8.2], "O73": [2.59, 10.44, 4.03], "O74": [3.85, 4.58, 8.75], "O75": [2.52, 3.27, 6.22], "Ta76": [1.1, 9.34, 3.69], "Ta77": [3.37, 2.61, 1.91], "Ta78": [4.61, 0.02, 3.74], "Ta79": [1.64, 9.44, 9.86], "Ta80": [-0.04, 2.52, 2.77], "Ta81": [3.16, 1.22, 9.7], "Ta82": [8.88, 4.51, 4.22], "Ta83": [5.29, 7.96, 3.55], "Ta84": [5.01, 10.03, 0.52], "Ta85": [5.13, 5.49, 10.12], "Ta86": [-0.27, 8.85, 6.7], "Ta87": [9.63, 10.88, 5.09], "Ta88": [9.72, 8.22, -0.1], "Ta89": [4.08, 3.7, 7.03], "Ta90": [6.92, 3.82, 1.33], "Ta91": [2.92, 6.97, 6.23], "Ta92": [0.11, 2.85, 9.08], "Ta93": [0.8, 4.33, 5.88], "Ta94": [10.36, 4.92, 1.32], "Ta95": [4.39, 11.24, 7.65], "Ta96": [8.16, 3.8, 9.28], "Ta97": [2.38, 6.06, 2.94], "Ta98": [8.63, 6.63, 6.84], "Ta99": [8.56, 0.57, 0.56], "Ta100": [8.53, 0.69, 8.09], "Ta101": [6.61, 8.67, 8.83], "Ta102": [0.32, 0.05, 0.55], "Ta103": [9.0, 7.9, 3.32], "Ta104": [2.12, 6.02, 9.21], "Ta105": [7.01, 1.89, 5.72], "Ni106": [0.87, 1.8, 6.35]}}, "gap_in_hse06_ev": 4.85, "gap_in_r2scan_ev": 3.75, "levels": [{"charges": "+4/+3", "above_valence_edge_in_hse06_ev": 1.85, "below_conduction_edge_in_hse06_ev": 3.0, "above_valence_edge_in_r2scan_ev": 0.39, "notes_on_hse06": ["Here a carrier lies mainly on the film's atoms beyond the defect's first neighbours at charge +4, in a trap that the film has anyway or that the defect made."]}, {"charges": "+3/+2", "above_valence_edge_in_hse06_ev": 0.63, "below_conduction_edge_in_hse06_ev": 4.22, "above_valence_edge_in_r2scan_ev": 0.41}, {"charges": "+2/+1", "above_valence_edge_in_hse06_ev": 3.4, "below_conduction_edge_in_hse06_ev": 1.46, "above_valence_edge_in_r2scan_ev": 2.55}, {"charges": "+1/0", "above_valence_edge_in_hse06_ev": 4.26, "below_conduction_edge_in_hse06_ev": 0.6, "above_valence_edge_in_r2scan_ev": 2.97}, {"charges": "+4/+2", "above_valence_edge_in_hse06_ev": 1.24, "below_conduction_edge_in_hse06_ev": 3.61, "above_valence_edge_in_r2scan_ev": 0.4, "notes_on_hse06": ["Here a carrier lies mainly on the film's atoms beyond the defect's first neighbours at charge +4, in a trap that the film has anyway or that the defect made."]}], "vertical_levels": [{"from_charge": "+3", "to_charge": "+2", "above_valence_edge_in_hse06_ev": 2.12, "below_conduction_edge_in_hse06_ev": 2.73}, {"from_charge": "+2", "to_charge": "+1", "above_valence_edge_in_hse06_ev": 4.57, "below_conduction_edge_in_hse06_ev": 0.28}, {"from_charge": "+1", "to_charge": "+2", "above_valence_edge_in_hse06_ev": 1.64, "below_conduction_edge_in_hse06_ev": 3.22}, {"from_charge": "0", "to_charge": "+1", "above_valence_edge_in_hse06_ev": 2.5, "below_conduction_edge_in_hse06_ev": 2.36}], "u_by_charge_in_hse06_ev": {"+2": 2.76, "+1": 0.86}, "states_in_hse06": [{"charge": "+4", "unpaired_electrons": 2, "carriers": "some trapped elsewhere in the film", "lowest_of_the_charges_tried_at_fermi_levels": "below 1.24 eV", "formation_energy_in_r2scan_ev": -4.6, "correction_included_in_hse06_ev": 1.74, "bonds_of_the_added_Ni": "O at 1.90, O at 1.91, O at 2.08, O at 2.08 Å", "new_bonds_between_anions": ["O50–O61 at 1.45 Å"], "atoms_with_most_spin": [{"atom": "Ni106", "spin": 1.77}], "trapped_pairs": [{"what": "two holes, in a new bond", "mainly_on": [{"atom": "O50", "from_the_added_atom_angstrom": 5.3, "bonds": "O at 1.45, Ta at 2.08, Ta at 2.08 Å"}, {"atom": "O61", "from_the_added_atom_angstrom": 5.4, "bonds": "O at 1.45, Ta at 1.95 Å"}]}], "other_minima": [{"uncorrected_energy_over_this_in_hse06_ev": 1.26, "unpaired_electrons": 2}, {"uncorrected_energy_over_this_in_hse06_ev": 1.58, "unpaired_electrons": 2}, {"uncorrected_energy_over_this_in_hse06_ev": 1.67, "unpaired_electrons": 4}, {"uncorrected_energy_over_this_in_hse06_ev": 1.96, "unpaired_electrons": 0, "carriers": "on or beside the defect"}], "unpaired_electrons_tried_in_either_method": [0, 2, 4], "starts": {"HSE06": 5, "r²SCAN": 24}, "largest_force_ev_per_angstrom": 0.042, "relaxed_positions_of_atoms_that_moved_over_0.15_angstrom": {"O2": [5.19, 2.97, 1.66], "O8": [10.71, 0.89, 4.17], "O16": [1.38, 1.79, 1.93], "O24": [7.38, 4.3, 2.92], "O25": [10.13, 3.49, 2.62], "O26": [8.48, 2.75, 4.79], "O27": [3.59, 1.72, 3.56], "O28": [3.92, 0.35, 5.8], "O31": [4.79, 0.34, 10.35], "O35": [10.69, 4.71, 4.94], "O47": [5.42, 9.8, 4.23], "O50": [0.7, 5.64, 2.03], "O58": [1.08, 3.04, 4.37], "O61": [0.46, 4.61, 1.04], "O65": [10.38, 6.67, 0.17], "O67": [2.0, 7.87, 2.83], "O69": [8.07, 5.37, 5.49], "O75": [2.62, 3.2, 6.3], "Ta80": [-0.12, 2.34, 2.99], "Ta87": [9.57, 10.76, 5.2], "Ta88": [9.63, 8.41, -0.1], "Ta89": [4.21, 3.77, 7.08], "Ta94": [10.15, 5.12, 1.15], "Ni106": [2.5, 1.71, 5.12]}}, {"charge": "+3", "unpaired_electrons": 1, "carriers": "on or beside the defect", "formation_energy_in_r2scan_ev": -4.21, "correction_included_in_hse06_ev": 1.09, "bonds_of_the_added_Ni": "O at 1.85, O at 1.90, O at 1.91, O at 1.91, O at 2.07 Å", "atoms_with_most_spin": [{"atom": "Ni106", "spin": 0.95}, {"atom": "O16", "spin": 0.14, "from_the_added_atom_angstrom": 2.1, "bonds": "Ta at 1.97, Ni at 2.07, Ta at 2.19, Ta at 2.58 Å"}], "other_minima": [{"uncorrected_energy_over_this_in_hse06_ev": -0.05, "unpaired_electrons": 3, "carriers": "some trapped elsewhere in the film"}, {"uncorrected_energy_over_this_in_hse06_ev": -0.05, "unpaired_electrons": 1, "carriers": "some trapped elsewhere in the film"}, {"uncorrected_energy_over_this_in_hse06_ev": 0.24, "unpaired_electrons": 3}, {"uncorrected_energy_over_this_in_hse06_ev": 1.18, "unpaired_electrons": 1, "carriers": "some trapped elsewhere in the film"}, {"uncorrected_energy_over_this_in_hse06_ev": 2.07, "unpaired_electrons": 3, "carriers": "some trapped elsewhere in the film"}], "unpaired_electrons_tried_in_either_method": [1, 3], "starts": {"HSE06": 6, "r²SCAN": 32}, "largest_force_ev_per_angstrom": 0.022, "relaxed_positions_of_atoms_that_moved_over_0.15_angstrom": {"O1": [8.27, 7.98, 9.76], "O2": [5.29, 2.99, 1.7], "O3": [7.73, 10.18, 8.61], "O5": [6.12, 1.07, 4.22], "O7": [4.1, 5.29, 6.28], "O8": [11.29, 0.76, 4.03], "O19": [5.95, 5.43, 0.66], "O23": [9.83, 3.41, 9.52], "O26": [8.37, 2.8, 4.8], "O27": [3.49, 1.94, 3.65], "O28": [4.1, 0.04, 5.84], "O31": [4.79, 0.36, 10.37], "O32": [7.99, 2.55, 7.52], "O34": [8.67, 4.6, 0.51], "O35": [10.63, 4.7, 5.06], "O37": [-0.16, 9.63, 10.77], "O46": [0.04, 10.08, 5.19], "O47": [4.98, 9.76, 4.16], "O48": [7.85, 2.18, 1.14], "O55": [6.53, 0.59, 7.13], "O58": [0.99, 3.18, 4.07], "O59": [4.24, 7.72, 5.28], "O61": [-0.04, 3.89, 1.07], "O65": [10.45, 6.63, 0.18], "O66": [8.03, 1.34, 9.76], "O67": [2.31, 8.09, 3.05], "O68": [8.9, 9.87, 3.91], "O73": [2.16, 11.02, 4.05], "O74": [3.92, 4.41, 8.73], "O75": [2.49, 3.09, 6.18], "Ta77": [3.48, 2.73, 1.84], "Ta80": [-0.14, 2.64, 2.46], "Ta87": [9.8, 10.88, 5.13], "Ta94": [10.35, 5.13, 1.33], "Ta96": [8.1, 3.63, 9.04], "Ta100": [8.56, 0.55, 7.97], "Ni106": [1.75, 1.43, 4.02]}}, {"charge": "+2", "unpaired_electrons": 2, "carriers": "on or beside the defect", "lowest_of_the_charges_tried_at_fermi_levels": "above 1.24 eV and below 3.40 eV", "formation_energy_in_r2scan_ev": -3.8, "correction_included_in_hse06_ev": 0.67, "bonds_of_the_added_Ni": "O at 1.94, O at 1.96, O at 2.12, O at 2.22, O at 2.29 Å", "atoms_with_most_spin": [{"atom": "Ni106", "spin": 1.77}], "unpaired_electrons_tried_in_either_method": [0, 2], "starts": {"HSE06": 2, "r²SCAN": 21}, "largest_force_ev_per_angstrom": 0.022, "relaxed_positions_of_atoms_that_moved_over_0.15_angstrom": {"O28": [4.02, 0.39, 5.84], "O47": [5.15, 9.78, 4.21], "O50": [0.63, 6.04, 2.15], "O58": [1.0, 3.08, 4.29], "O67": [2.22, 8.11, 3.01], "O73": [2.37, 10.85, 4.11], "O75": [2.58, 3.09, 6.21], "Ni106": [2.48, 1.57, 4.98]}}, {"charge": "+1", "unpaired_electrons": 1, "carriers": "on or beside the defect", "lowest_of_the_charges_tried_at_fermi_levels": "above 3.40 eV and below 4.26 eV", "formation_energy_in_r2scan_ev": -1.25, "correction_included_in_hse06_ev": 0.26, "bonds_of_the_added_Ni": "O at 1.88, O at 1.98, O at 1.98 Å", "atoms_with_most_spin": [{"atom": "Ni106", "spin": 0.98}], "other_minima": [{"uncorrected_energy_over_this_in_hse06_ev": 0.08, "unpaired_electrons": 1}], "unpaired_electrons_tried_in_either_method": [1, 3], "starts": {"HSE06": 2, "r²SCAN": 19}, "largest_force_ev_per_angstrom": 0.021, "relaxed_positions_of_atoms_that_moved_over_0.15_angstrom": {"Ni106": [3.09, 1.69, 5.48]}}, {"charge": "0", "unpaired_electrons": 0, "carriers": "on or beside the defect", "lowest_of_the_charges_tried_at_fermi_levels": "above 4.26 eV", "formation_energy_in_r2scan_ev": 1.72, "bonds_of_the_added_Ni": "O at 1.80, O at 1.84, O at 2.11 Å", "other_minima": [{"uncorrected_energy_over_this_in_hse06_ev": 0.11, "unpaired_electrons": 2, "carriers": "some trapped elsewhere in the film"}], "unpaired_electrons_tried_in_either_method": [0, 2], "starts": {"HSE06": 2, "r²SCAN": 24}, "largest_force_ev_per_angstrom": 0.016, "relaxed_positions_of_atoms_that_moved_over_0.15_angstrom": {"O16": [1.44, 1.55, 1.66], "O30": [2.77, 4.43, 1.92], "O35": [10.42, 4.94, 5.23], "O58": [0.69, 3.58, 4.27], "Ta77": [3.22, 2.64, 1.87], "Ta93": [0.64, 4.53, 5.96], "Ni106": [2.22, 2.65, 4.18]}}]}